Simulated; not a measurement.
{"formula": "TlBaSrYCu2O7", "space_group": "Pm", "property": "refractive index and optical absorption", "method": {"name": "r²SCAN by independent particles, moved to HSE06's gap, without excitons, local fields, phonons or spin–orbit coupling", "program": "dft", "known_error": "We have no test on magnets, and in our tests on 54 other crystals with direct gaps over 1.2 eV, it missed the refractive index measured below the gap by 3% on average."}, "notes": ["The onsets share the error of HSE06's gap. In our tests on nine magnetic oxides of copper, HSE06's gap was always wider than the measured one, by 1.4 eV on average.", "The remaining notes are on the crystal's structure and ground state.", "r²SCAN can choose the wrong magnetic order, or give one to a crystal that really has none."], "caution": "Some of these results are doubtful; see the notes after them.", "values": {"refractive_index_at_long_wavelengths": 2.31, "electronic_permittivity": 5.33, "refractive_index_at_589_nm": 2.5, "refractive_index_at_589_nm_by_polarisation": {"along c": 2.31, "along a": 2.59, "along b": 2.6}, "birefringence_at_long_wavelengths": 0.155, "birefringence_at_589_nm": 0.286, "abbe_number": null, "onset_of_direct_absorption_at_1_per_μm_eV": 2.85, "onset_above_band_gap_eV": 0.59, "onset_of_direct_absorption_at_10_per_μm_eV": 3.12, "direct_absorption_at_589_nm_per_μm": 0, "efficiency_of_an_ideal_solar_cell_0.5_μm_thick_by_direct_absorption_percent": 4.8}, "structure": {"cell": {"a": 3.837, "b": 3.82, "c": 12.285, "beta": 90.15}, "sites": [["Tl", "1a", 0, 0, 0], ["Ba", "1b", 0.4436, 0.5, 0.7865], ["Sr", "1b", 0.4424, 0.5, 0.2033], ["Y", "1b", 0.4417, 0.5, 0.4868], ["Cu", "1a", 0.9405, 0, 0.3536], ["Cu", "1a", 0.9426, 0, 0.6164], ["O", "1a", 0.4404, 0, 0.3689], ["O", "1a", 0.4425, 0, 0.6034], ["O", "1a", 0.9196, 0, 0.1692], ["O", "1a", 0.9328, 0, 0.8298], ["O", "1b", 0.3573, 0.5, 0.0036], ["O", "1b", 0.9415, 0.5, 0.3696], ["O", "1b", 0.9432, 0.5, 0.6032]], "relaxed_in": "r²SCAN", "starting_structure": "a calculated one from the Materials Project"}, "ground_state": {"method": "r²SCAN", "program": "dft", "energy_above_hull_meV_per_atom": 0, "magnetic_order": "antiferromagnetic"}, "notes_on_the_results": {"notes": ["Every transition is moved up by 1.92 eV, which makes the least direct gap 2.82 eV, as in HSE06. The band gap in HSE06 is 2.26 eV, and without phonons nothing is absorbed between the two.", "The transition across r²SCAN's least direct gap is weak: its Kane energy 2|p|²/m is 0.03 eV, as a mean over polarisations. No transition at that point up to 3.0 eV higher has a mean Kane energy of 1 eV.", "Some polarisation reaches 1 per μm at 2.82 eV, and at 2.92 eV all of them do, a spread of 0.09 eV. The first polarisation lies along c and the last along b, 90° apart.", "Up to 10 eV, the mean ε₂, smoothed by 0.1 eV, has peaks of 11 at 3.3 eV and 4.2 at 5.3 eV.", "The mean index rises by 0.2294 from 656 to 486 nm, for an Abbe number of 6.6, which doesn't count, since with phonons the crystal would absorb some of that light across its indirect gap.", "Sunlight (AM1.5G) offers 9.6 mA/cm² above the band gap of 2.26 eV, of which a film 500 nm thick on a mirror, with no reflection at its front, absorbs 2.7 by direct transitions. With only the radiative loss of a perfect absorber with that gap, a film's efficiency would be 4.8%. With so indirect a gap a real film also absorbs with a phonon's help, as silicon does, and could be far more efficient. That is as uncertain as the absorption near the edge.", "The shift exceeds the gap that it corrects, so the strength of the absorption near the edge is uncertain. Where that absorption is strong, the index is uncertain too, even at long wavelengths. In a magnet one shift for all transitions is crude, and those within an ion's own shell, which colour many such crystals, are missing. If p, d or f levels of Tl form a band edge, spin–orbit coupling mixes them, which can brighten a weak or forbidden transition, though not one that parity forbids, and can shrink the spread between polarisations.", "The remaining notes are on the crystal's structure and ground state.", "Without a U, the gap in r²SCAN of a compound with moments on an open d shell can be several times too narrow."]}, "run_times": {"this_property": ["HSE06 single point with band energies (26 atoms, 18 k-points, bands at 4 k-points, spin-polarised): 2.2 min on 16 vCPUs (Intel Xeon).", "r²SCAN single point with independent-particle optics (26 atoms, 100 k-points, 50-point k-mesh for the optics, 232 bands, k·p interpolation between the k-points, spin-polarised): 2.9 min on 16 vCPUs (Intel Xeon).", "r²SCAN single point with independent-particle optics (26 atoms, 100 k-points, 1 k-point for the optics, 64 empty bands, spin-polarised): 2.0 min on 16 vCPUs (Intel Xeon).", "Together these used 1.9 vCPU-hours."]}}